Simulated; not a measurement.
{"formula": "La3NiGa3Sn2", "space_group": "P-62m", "property": "plasma frequency and Fermi velocity", "method": {"name": "r²SCAN", "program": "The DFT code and BoltzTraP2 26.3.1", "known_error": "In our tests on 28 metals, its plasma frequencies missed the measured ones by 13% in the median and were mostly too high, most of all in the magnets Fe and FeSn, at 1.7 and 2.6 times the measured."}, "notes": ["BoltzTraP2 interpolated the bands from 96 irreducible k-points. The sums over the Fermi surface are at 300 K, without spin–orbit coupling. The plasma frequency is Drude's, unscreened. All electrons are taken to have one mean free path λ, which isn't calculated. Correlations that make electrons heavier are left out."], "values": {"plasma_frequency_eV": 2.93, "rms_fermi_velocity_1e5_m_per_s": 3.62, "resistivity_times_mean_free_path_1e-16_ohm_m2": 22.6, "lowest_plasma_frequency_eV": 2.87, "highest_plasma_frequency_eV": 2.95, "resistivity_times_mean_free_path_along_best_axis_1e-16_ohm_m2": 22.5, "resistivity_times_mean_free_path_along_worst_axis_1e-16_ohm_m2": 22.8}, "structure": {"cell": {"a": 7.545, "c": 4.487}, "sites": [["La", "3f", 0.3757, 0, 0], ["Ni", "1a", 0, 0, 0], ["Ga", "3g", 0.7884, 0, 0.5], ["Sn", "2d", "1/3", "2/3", 0.5]], "relaxed_in": "r²SCAN", "starting_structure": "a calculated one from the Alexandria database"}, "ground_state": {"method": "r²SCAN", "program": "dft", "energy_above_hull_meV_per_atom": 121, "magnetic_order": "none"}, "notes_on_the_results": {"notes": ["The plasma frequency is 2.95 eV in the ab plane and 2.87 along c, with a root mean square of 2.93. On their own k-mesh, these sums have 0.61 states per eV and atom at the Fermi level.", "The resistivity times λ is 22.5 × 10⁻¹⁶ Ω m² in the ab plane and 22.8 along c, with a harmonic mean of 22.6."]}, "run_times": {"this_property": ["r²SCAN single point with band energies (9 atoms, 243 k-points, bands at 42 k-points): 24 s on 4 vCPUs (Intel Xeon).", "r²SCAN single point with band energies, 2 runs (9 atoms, 243 k-points): 8 s (bands at 96 k-points) and 41 s (bands at 320 k-points) on 16 vCPUs.", "BoltzTraP2, band interpolation and Boltzmann transport, 2 runs (9 atoms, 5 bands): 3 s (42 irreducible k-points) and 4 s (96 irreducible k-points) on 4 vCPUs (AMD EPYC).", "Together these used 15 vCPU-minutes."]}}